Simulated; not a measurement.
{"formula": "Mg10Si3O14(OH)4", "space_group": "Pnnm", "property": "a first look at the mean thermal expansion and, from orthorhombic up, each axis's", "method": {"name": "quasi-harmonic phonons in a learned potential, starting from the crystal as relaxed in r²SCAN", "program": "the learned potential PET-OMAD", "settings": {"potential": "PET-OMAD"}, "run_in": "PET-OMAD", "by_quantity": ["bulk modulus: PET-OMAD, Reuss's bound at 300 K, on a structure that the potential relaxed and DFT didn't", "Grüneisen parameter: PET-OMAD, quasi-harmonic to first order, on a structure that the potential relaxed and DFT didn't, at 300 K", "heat capacity: PET-OMAD, quasi-harmonic to first order, at constant pressure, on a structure that the potential relaxed and DFT didn't, at 300 K", "linear thermal expansion: PET-OMAD, quasi-harmonic to first order, on a structure that the potential relaxed and DFT didn't, at 300 K; a mean over directions", "mean linear thermal expansion: PET-OMAD, quasi-harmonic to first order, on a structure that the potential relaxed and DFT didn't; a mean over directions"], "in_general": "The potential, not DFT, relaxes the crystal, whose phonons are calculated with it pulled and pushed. Grüneisen's relation gives the expansion, at the volume of 0 K. A potential's phonons can change erratically with strain. Which axis expands most is often wrong. The potential gives the forces and stresses. Our own scripts relax the crystal and take its compliance and force constants by finite differences, phonopy interpolates those, and the scripts sum over the modes.", "caveats": ["In our test PET-OMAD ranked the axes rightly for only 11 of 22 crystals. It leaves out electrons, spins, defects, melting and other changes of phase, and any anharmonicity beyond the modes' shift with strain.", "This first-order formula was chosen here over the full quasi-harmonic one because it matched measured expansions better, and this crystal may have been among those compared."]}, "caution": "Some of these results are doubtful; see the notes after them.", "structure": {"cell": {"a": 5.098, "b": 13.978, "c": 8.719}, "sites": [["Mg", "4e", 0, 0, 0.3417], ["Mg", "4f", 0, 0.5, 0.3215], ["Mg", "4g", 0.3316, 0.1738, 0], ["Mg", "8h", 0.1577, 0.8234, 0.176], ["H", "8h", 0.0783, 0.1914, 0.3976], ["Si", "2a", 0, 0, 0], ["Si", "4g", 0.0145, 0.3763, 0], ["O", "4g", 0.0076, 0.2586, 0], ["O", "4g", 0.2929, 0.5857, 0], ["O", "4g", 0.3043, 0.921, 0], ["O", "8h", 0.0182, 0.2475, 0.3413], ["O", "8h", 0.1447, 0.0733, 0.1452], ["O", "8h", 0.1682, 0.4135, 0.1565]], "relaxed_in": "r²SCAN", "starting_structure": "a published one from the Crystallography Open Database, whose coordinates are uncertain"}, "values": {"mean_linear_thermal_expansion_at_300_K_by_a_learned_potential_in_10⁻⁶/K": 10.1, "mean_linear_thermal_expansion_from_300_to_1000_K_by_a_learned_potential_in_10⁻⁶/K": 12.4, "mean_Grüneisen_parameter_at_300_K_by_a_learned_potential": 1.39, "thermal_pressure_coefficient_at_300_K_by_a_learned_potential_in_MPa/K": 4.14, "Reuss_bulk_modulus_at_300_K_by_a_learned_potential_in_GPa": "134.9 (and 143.6 at 0 K without vibrations)", "heat_capacity_at_constant_pressure_at_300_K_by_a_learned_potential_in_J/(K·mol_of_atoms)": 16.5, "thermal_expansion_along_a_at_300_K_by_a_learned_potential_in_10⁻⁶/K": 10.8, "thermal_expansion_along_b_at_300_K_by_a_learned_potential_in_10⁻⁶/K": 10.2, "thermal_expansion_along_c_at_300_K_by_a_learned_potential_in_10⁻⁶/K": 9.1}, "notes_on_the_results": {"notes": ["Thermal expansion, quasi-harmonic to first order, in the learned potential PET-OMAD, which learned PBEsol. The potential itself relaxed the crystal, to 8.95 Å³ per atom, and every value here is for that structure, which DFT didn't relax. The phonons are on a dense mesh, with the crystal pulled and pushed a little. The axes are those of its cell in Pnnm, with a = 5.12, b = 13.99 and c = 8.75 Å. The values along them are very unsure: the length of our pulls alone can part two equivalent directions by 10 × 10⁻⁶/K, as it did when hcp Zr was treated as orthorhombic. In our test PET-OMAD ranked the axes rightly for only 11 of 22 crystals. It leaves out electrons, spins, defects, melting and other changes of phase, and any anharmonicity beyond the modes' shift with strain.", "At 300 K the mean linear coefficient is 10.1 × 10⁻⁶/K: 10.8 along a, 10.2 along b and 9.1 along c. The mean coefficient is 2.8 at 100 K, 7.5 at 200 K, 11.4 at 400 K, 12.1 at 500 K, 12.8 at 700 K, 13.3 at 1000 K and 13.4 at 1300 K, and averages 12.4 from 300 to 1000 K. The modes and the stiffness are kept as at 0 K, so a real crystal's coefficient usually rises further when hot.", "At 300 K the coefficient is the mean Grüneisen parameter, 1.39, times the heat capacity, 2.99 J/(K cm³), over three times the bulk modulus, 137.3 GPa by Reuss's bound, all at the volume that zero-point motion gives at 0 K. The first two multiply to the thermal pressure coefficient, by which the pressure rises at fixed volume: 4.14 MPa/K.", "The lowest third of the modes, at 242 cm⁻¹ on average and with 48% of their kinetic energy on Mg, have a Grüneisen parameter of 1.42, and add 4.7 × 10⁻⁶/K to the mean coefficient. For the middle third (420 cm⁻¹, 63% on O) those are 1.56 and 4.2, and for the highest (1040 cm⁻¹, 49% on O) 0.94 and 1.2.", "If the cell were held, the thermal pressure would grow by 4.21 along a, 4.18 along b and 4.03 along c, in MPa/K. The compliances that turn that into strain, at the volume of 0 K, are S₁₁ = 4.59, S₂₂ = 4.00, S₃₃ = 4.50, S₁₂ = −0.76, S₁₃ = −1.32 and S₂₃ = −0.82 per TPa.", "Zero-point motion changes the static crystal's volume by +1.17%, and warming to 300 K by a further +0.45%. That takes the bulk modulus from the static crystal's 143.6 GPa to 134.9. The heat capacity at 300 K is 16.3 J/(K·mol of atoms) at constant volume, and 16.5 at constant pressure."], "on_the_method": {"caveats": ["The phonons are on a dense mesh, with the crystal pulled and pushed a little. The axes are those of its cell in Pnnm, with a = 5.12, b = 13.99 and c = 8.75 Å. The values along them are very unsure: the length of our pulls alone can part two equivalent directions by 10 × 10⁻⁶/K, as it did when hcp Zr was treated as orthorhombic."]}}, "run_times": {"this_calculation": ["The learned potential PET-OMAD, relaxation (70 atoms): 20 s on 4 vCPUs (AMD EPYC).", "The learned potential PET-OMAD, relaxation, and quasi-harmonic phonons in supercells (70-atom unit cell): 22 min on 16 vCPUs (Intel Xeon).", "Together these used 5.8 vCPU-hours."]}}